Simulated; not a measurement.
{"formula": "PtCdSn", "space_group": "R-3m", "property": "relaxed structure and formation energy", "method": {"name": "r²SCAN", "program": "our DFT code", "known_error": "On alloys and other crystals with few anions or none in our tests, it missed measured formation enthalpies by 0.05 eV per atom and volumes by 1.5% on average. Its competing phases and elements may have used any of our builds. Put on one zero, their energies agreed within 0.13 meV per atom in nine of ten, but about one magnetic run in fifty ended in another state."}, "notes": ["A learned potential took the relaxation's first steps, and DFT finished it. No distortion of lower symmetry was looked for, except any that an order of spins or orbitals brings, so the crystal may be unstable against one.", "The values with spin–orbit coupling rest on a further run, with no atom moved. All the others leave it out. In our tests on six compounds, our DFT code and VASP differed by 0.01 eV per atom on average in the coupling's effect on the formation energy.", "The hull is built from a list of measured and predicted phases of these elements, in the same method. Most of those were relaxed by a learned potential and then loosely by DFT, which in a few left the potential's cell as it was.", "In our tests the cohesive energies of 22 transition metals missed by 0.4 eV per atom on average, and a compound carries its elements' errors in proportion.", "The states at the Fermi level are averaged over about 0.1 eV.", "The formation energy is relative to fcc Pt, hcp Cd and grey Sn.", "Our list of phases has no other structure of this formula, so none was compared.", "r²SCAN puts grey tin, the reference for Sn, about 0.1 eV per atom too far below white tin, the metal (against the real difference in Mehl et al., arXiv:2010.07168). So a metal's formation energy can be about 0.1 eV too high for each Sn atom, as our fit to measured intermetallics also finds, with a wide scatter. That changes its energy above the hull only where elemental Sn is a competing phase."], "values": {"formation_energy_eV_per_atom": -0.452, "energy_above_hull_meV_per_atom": 0, "cohesive_energy_eV_per_atom": 3.79, "band_gap_eV": 0.0, "states_at_fermi_level_per_eV_per_atom": 0.38, "unenhanced_sommerfeld_coefficient_mJ_per_K2_per_mol_of_atoms": 0.9, "density_g_per_cm3": 10.83, "volume_Å3_per_atom": 21.79, "magnetic_order": "none", "formation_energy_with_spin_orbit_eV_per_atom": -0.428, "band_gap_with_spin_orbit_eV": 0.0, "states_at_fermi_level_with_spin_orbit_per_eV_per_atom": 0.38, "dimensions_of_bonding": 3, "is_polar": false, "nearest_neighbours_Å": {"Pt–Sn": 2.69, "Pt–Cd": 2.81}, "neighbours": {"Pt": "4 Sn (3 at 2.69 and 1 at 2.73 Å) and 4 Cd (1 at 2.81 and 3 at 2.87 Å)", "Cd": "4 Pt (1 at 2.81 and 3 at 2.87 Å), 3 Cd at 3.07 Å and 3 Sn at 3.19 Å", "Sn": "4 Pt (3 at 2.69 and 1 at 2.73 Å), 3 Cd at 3.19 Å and 3 Sn at 3.35 Å"}, "lowest_mixture_of_other_formulas": [{"formula": "Pt5Cd4Sn6", "space_group": "R3m", "share_of_atoms": 0.833, "formation_energy_eV_per_atom": -0.458, "structure_is_by_analogy": true}, {"formula": "PtCd2", "space_group": "P4/mmm", "share_of_atoms": 0.167, "formation_energy_eV_per_atom": -0.372, "structure_is_by_analogy": true}], "energy_above_that_mixture_meV_per_atom": -9}, "structure": {"cell": {"a": 4.527, "c": 22.093}, "sites": [["Pt", "6c", 0, 0, 0.2426], ["Cd", "6c", 0, 0, 0.3699], ["Sn", "6c", 0, 0, 0.1192]], "relaxed_in": "r²SCAN", "before_relaxation": {"source": "a calculated one from the Alexandria database", "space_group": "R-3m", "cell": {"a": 4.579, "c": 22.289}, "sites": [["Pt", "6c", 0, 0, 0.2428], ["Cd", "6c", 0, 0, 0.3701], ["Sn", "6c", 0, 0, 0.1195]]}}, "notes_on_the_results": {"notes": ["The relaxed crystal is itself among the listed phases, one from Alexandria.", "No lower state came from starting with parallel spins."]}, "run_times": {"relaxation_and_ground_state": ["The learned potential PET-MAD, first guess at the structure, which DFT may not use (6 atoms): 17 s on 4 vCPUs (Intel Xeon).", "Our DFT code, r²SCAN single point, 5 runs (6 atoms): from 8 s (64 k-points, spin-polarised) to 18 s (864 k-points) on 4 vCPUs (Intel Xeon), summing to 63 s.", "Our DFT code, r²SCAN relaxation (6 atoms, 256 k-points, 5 steps): 15 s on 4 vCPUs (Intel Xeon).", "Our DFT code, r²SCAN relaxation (6 atoms, 864 k-points, 5 steps): 16 s on 16 vCPUs (Intel Xeon).", "Our DFT code, r²SCAN single point with band energies (6 atoms, 392 k-points, bands at 180 k-points): 24 s on 4 vCPUs (Intel Xeon).", "Our DFT code, r²SCAN single point with density of states (6 atoms, 196 k-points, 1,568-point k-mesh for the density of states): 15 s on 4 vCPUs (Intel Xeon).", "Our DFT code, r²SCAN+SOC single point with density of states (6 atoms, 196 k-points, 1,568-point k-mesh for the density of states): 15 s on 16 vCPUs (Intel Xeon).", "Together these used 17 vCPU-minutes."]}}